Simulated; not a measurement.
{"formula": "K3MgH5", "space_group": "I4/mcm", "property": "orbital make-up of the electronic states", "method": {"name": "r²SCAN, with Löwdin's projections of the states", "program": "our DFT code", "known_error": "In our tests on 61 crystals, our DFT code and VASP agreed within 0.05 eV on a centre and 1 point on a share nine times in ten, but another choice of orbitals often changes a share by 10 to 60% of itself, and typically moves a centre by 0.1 eV, or by 0.3 for an early metal's d and 0.7 for a metal's p."}, "notes": ["Our DFT code projects the states on free atoms' orbitals, made orthogonal by Löwdin's method, and our own script averages over energy, so counts and shares are approximate.", "A shell's centre is the mean energy of the middle 80% of its filled states, over all its element's atoms, and its marks are the means around their 10% and 90% points. Its count includes its share of the bonds, so a formally empty shell has one too.", "Energies are from the valence-band top, and states are counted down to −12 eV, or −17 for K 3p. A shell may have gaps between its marks, so its centre is a mean and needn't be a level. Weight in a distant band can pull a mark far out, and the centre too.", "The shares of the highest filled and the lowest empty state are means over any states that are degenerate with them. Those within 0.3 eV can differ, since a flatter band nearby can outweigh that state.", "The remaining notes are on the crystal's structure and ground state.", "The gap in r²SCAN is typically 20 to 30% too narrow, by our tests."], "caution": "Some of these results are doubtful; see the notes after them.", "values": {"filled_shells": {"K 3p": {"electrons_per_atom": 6.0, "centre_eV": -13.24, "lower_mark_eV": -13.5, "upper_mark_eV": -13.0}, "H 1s": {"electrons_per_atom": 1.6, "centre_eV": -1.39, "lower_mark_eV": -3.0, "upper_mark_eV": -0.2}}, "shares_within_0.3_eV_of_the_valence_band_top_percent": {"H 1s": 87, "the rest": 13}, "shares_within_0.3_eV_of_the_conduction_band_bottom_percent": {"H 1s": 4, "the rest": 96}, "shares_of_the_highest_filled_state_percent": {"H 1s": 95, "the rest": 5}, "shares_of_the_lowest_empty_state_percent": {"H 1s": 1, "the rest": 99}}, "structure": {"cell": {"a": 7.49, "c": 11.918}, "sites": [["K", "4a", 0, 0, 0.25], ["K", "8h", 0.1799, 0.6799, 0], ["Mg", "4b", 0, 0.5, 0.25], ["H", "4c", 0, 0, 0], ["H", "16l", 0.1359, 0.6359, 0.3455]], "relaxed_in": "r²SCAN", "starting_structure": "a calculated one from the Alexandria database"}, "ground_state": {"method": "r²SCAN", "program": "our DFT code", "energy_above_hull_meV_per_atom": 40, "magnetic_order": "none"}, "notes_on_the_results": {"notes": ["The highest energy at which K 3p holds most of the states is −12.91 eV, and the next band begins 8.80 eV above that.", "The rest of the states lies in shells that aren't named, such as most elements' outer s, or in no orbital, as between the atoms. At the conduction-band bottom it is so large that the named shells are a poor description. Most metals' empty p shells aren't projected on, so their neighbours' counts and shares take in part of that weight."]}, "run_times": {"this_property": ["Our DFT code, r²SCAN single point with density of states (18 atoms, 5×5×5 k-mesh, 10×10×10 k-mesh for the density of states): 20 s on 16 vCPUs (Intel Xeon)."]}}